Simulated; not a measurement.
{"formula": "AgScP2Se6", "space_group": "P-31c", "property": "point defect", "of": {"defect": "O on Se's site"}, "method": {"name": "DD-RSH-CAM supercell at one k-point, with the atoms held where r²SCAN+rVV10 left them after a search in PBEsol, and corrected for its size", "program": "VASP 6.6.1, with our DFT code for the band gap and the permittivities, and pydefect 0.10.1 for the correction", "known_error": "This sort of defect wasn't checked systematically, but donors' levels deeper than 0.1 eV were 0.4 eV from measured ones on average, and anion vacancies' 0.2 eV."}, "notes": ["Charges from +2 to −2 were calculated, in a supercell of 60 atoms whose images lie 11.2 Å apart. There, at one mean-value k-point, away from Γ, VASP relaxed 16 defect structures with PBEsol, and then, with r²SCAN+rVV10, the best at each charge that the defect held. A relaxation stops, often at its first step in the second functional, once it is predicted to gain under 4 meV more in the first or 8 meV in the second, and that gain is counted. One that runs out of steps may have up to 50 meV left. The size correction (after Kumagai and Oba) uses a static permittivity of 6.2 to 14.7 by axis.", "An electron that might trap itself beside it wasn't sought. Only the nearest neighbours are listed, so longer bonds may be left out.", "The remaining notes are on the crystal's structure and ground state.", "r²SCAN+rVV10 puts Cu's and Ag's filled d levels too high, so such a compound's gap is typically 0.6 to 1.1 eV too narrow, and can close."], "caution": "Some of these results are doubtful; see the notes after them.", "structure": {"cell": {"a": 6.465, "c": 13.42}, "sites": [["Ag", "2c", "1/3", "2/3", 0.25], ["Sc", "2a", 0, 0, 0.25], ["P", "4f", "1/3", "2/3", 0.6668], ["Se", "12i", 0.0212, 0.3308, 0.6194]], "relaxed_in": "r²SCAN+rVV10", "starting_structure": "a calculated one from the Materials Project"}, "values": {"host_band_gap_eV": 2.73, "stable_charges": null, "transition_levels": [{"charges": "0/-2", "above_valence_band_eV": null, "below_conduction_band_eV": null}]}, "ground_state": {"method": "r²SCAN+rVV10", "program": "our DFT code", "energy_above_hull_meV_per_atom": 0, "magnetic_order": "none"}, "notes_on_the_results": {"notes": ["VASP then ran DD-RSH-CAM on two of the defect's structures and on the perfect cell, with the atoms held. Those are the states that were stable in r²SCAN or might become so, and the hybrid hasn't tested any other charge. The valence-band top is the perfect cell's highest level, moved by r²SCAN's step from its k-point to the true top, and the gap of 2.7 eV is DD-RSH-CAM's by our DFT code. DD-RSH-CAM's share of exact exchange falls from 100% at short range to 13% at long range, which is the inverse of the crystal's electronic permittivity, and is half way between at 0.4 Å.", "As the Fermi level rises through the gap, the defect's charge seems to go from 0 to −2. (0/−2) isn't settled: at a charge of −1, no state was found that holds its hole, but with a calculated band mass of 1.1 free-electron masses that would be bound too tightly for a hydrogen-like model. Whatever that state's energy, the charges 0 and −2 cross 2.62 eV above the valence-band top and 0.11 eV below the conduction-band bottom. The charge of 0 may not be stable at all, since the state at a charge of −1 may lie lower. No positive state was found to be stable in the gap.", "Counting from the valence-band top, the study from r²SCAN+rVV10's energies, in HSE06's gap of 2.4 eV, has no level in the gap.", "At a charge of 0, it has 1 P at 1.55 Å, where Se had 1 P at 2.19 Å, and lies 0.8 Å off the site. At a charge of −2, it has 1 P at 1.54 Å, where Se had 1 P at 2.19 Å, and lies 0.8 Å off the site.", "At a charge of 0, DD-RSH-CAM leaves a force of 1.0 eV/Å, net of any in the perfect cell, on an atom, so that state might gain up to some tenths of an eV by relaxing."]}, "run_times": {"this_property": ["Our DFT code, r²SCAN DFPT permittivity and Born charges with their ground state (20 atoms, 48 k-points, further k-points of its own for the field's response): 80 s on 16 vCPUs (AMD EPYC).", "Our DFT code, RPA@r²SCAN dielectric matrix at one q-point with its ground state (20 atoms, 4 k-points, 2,026 empty bands, 150 eV screening cutoff): 95 s on 16 vCPUs (AMD EPYC).", "Our DFT code, DD-RSH-CAM single point (20 atoms, 32 k-points): 2.4 min on 16 vCPUs (AMD EPYC).", "Our DFT code, DD-RSH-CAM's screened stand-in single point with band energies (20 atoms, 32 k-points, bands at 3 k-points): 3.6 min on 16 vCPUs (AMD EPYC).", "Our DFT code, r²SCAN single point, 2 runs (20 atoms): 22 s (32 k-points) and 36 s (108 k-points) on 4 vCPUs (AMD EPYC).", "Our DFT code, r²SCAN single point with band energies, 3 runs (20 atoms, 32 k-points): from 12 s (bands at 40 k-points) to 18 s (bands at 45 k-points) on 16 vCPUs (AMD EPYC), summing to 43 s.", "Our DFT code, r²SCAN single point with band energies (20 atoms, 48 k-points, bands at 4 k-points): 37 s on 4 vCPUs (AMD EPYC).", "Our DFT code, HSE06 single point with band energies (20 atoms, 32 k-points, bands at 3 k-points): 3.2 min on 16 vCPUs (AMD EPYC).", "Our DFT code, r²SCAN DFPT Γ-point phonons, permittivity and Born charges with their ground state (20 atoms, 48 k-points, further k-points of its own for the field's response): 2.1 min on 16 vCPUs (AMD EPYC).", "pydefect, finite-size charge corrections, 15 runs: 2 to 3 s each on 4 vCPUs, summing to 35 s.", "Its runs, timed or not, include those on the perfect crystal, and the semilocal search for the defect's structures."]}}